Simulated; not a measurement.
{"title": "Dissociative adsorption, on bare Ge(100), with buckled dimers (p(2×2)): WF₆ dissociates at its bond to F", "sort": "dissociative adsorption", "process": "Steps of this sort occur in chemical vapour and atomic layer deposition. These molecules and this surface are one of many combinations that were calculated for comparison, and need not be a working process.", "equation": "WF₆ → WF₅* + F*", "notation": "A star marks what is bound to the surface.", "surface": "bare Ge(100), with buckled dimers (p(2×2))", "molecules": ["WF₆, tungsten hexafluoride"], "series": [{"series": "on several surfaces: WF₆ dissociates at its bond to F", "what_changes": "the surface", "here": "bare Ge(100), with buckled dimers (p(2×2))"}, {"series": "on bare Ge(100), with buckled dimers (p(2×2)): WF₆ loses one F after another, the first as it arrives from the gas", "what_changes": "the number of ligands already lost", "here": 0}], "method": {"slab": "The slab was cut from the bulk crystal, with 7 atomic layers and an H-capped back. The lowest 2 layers and their H are held. The cell has r²SCAN+rVV10's own lattice constants. The p(2×2) buckling stands in for the real face's closely related c(4×2). For this record DFT relaxed all but the 32 held atoms of the slab's 72 (Ge₅₆H₁₆), in a periodic cell of 11.31 by 11.31 Å at 90° (1.28 nm²) that is 27.5 Å high.", "dft": "Plane-wave PAW DFT in our DFT code, with a cutoff of 570 eV (around which the plane waves fade out), a 2×2 mesh of k-points shifted from Γ by 0.5 and 0.5 of a step, Gaussian smearing of 0.01 eV and a dipole correction. Each gas is one molecule in a box, at the same cutoff. Structures were converged on r²SCAN+rVV10's own forces, to 0.03 eV/Å unless a doubt says otherwise, by our optimiser, in which a learned potential only chooses the next point. Each energy is then a single point with a search for lower electronic states, magnetic ones included. The values in HSE06-D3(BJ), rev-vdW-DF2 and RPBE are such single points on r²SCAN+rVV10's structures, and not those methods' own minima or saddles. RPBE has no dispersion term, so can put a state that dispersion binds, as it does a large adsorbed molecule, far too high. The values on a finer k-mesh are single points on the same structures. VASP 6.6.1 repeated r²SCAN+rVV10's single points, with its own PAW datasets and a cutoff of 600 eV.", "search": "Paths were searched with the potential PET-MAD (PET-MAD-S 1.6, learned from r²SCAN without spin), with D3(BJ) added. From 8 choices of reacting atoms it relaxed 205 poses with the bonds half made, tried to climb from 28 of them to saddles, and drove the bonds from 20 other starts, and found 34 paths, repeats included. The choices were of these sorts: with the molecule's W brought to a Ge atom bonded to three Ge, and its F to a Ge atom bonded to three Ge, across the bond between those; with the molecule's W brought to a Ge atom bonded to three Ge, and its F to a Ge atom bonded to three Ge. A second learned potential made 158 further searches for saddles and relaxed 200 poses of the adsorbed gas. 7 of the lowest paths were then tried in DFT. The record gives one that runs downhill from the gas if there is one, and otherwise the lowest, preferring those without side reactions. Each saddle has a negative curvature in DFT, and was followed down on both sides. A lower path, or another reaction altogether, may exist. Any barrier between the gas and the path's start wasn't searched for in DFT.", "zero_point_terms": "They are harmonic, from the vibrations of 14 atoms at and around the reacting bonds, with all the others held. Each is for r²SCAN+rVV10's own states, and needn't suit a method whose value is between others. ", "warnings": "The optimiser's points go through the program's interface for dynamics, which can warn of a trajectory's energy whenever the search jumps to an unrelated structure. A real change of electronic state at a given structure shows against its single point, and is then listed as a doubt."}, "known_errors": ["This sort of step missed our check against measurements. Against 2 measured activation energies of water's and methanol's sticking on Si(001), with zero-point terms added, r²SCAN+rVV10 was off by 0.45 eV on average (123% of their mean size), and too low in each. On the same structures the error was 0.27 eV (74%) in HSE06-D3(BJ), 0.33 eV (92%) in rev-vdW-DF2, 0.15 eV (40%) in RPBE. An apparent activation energy of sticking is only a rough measure of the saddle's energy from the gas. No precursor was checked.", "In 97 random steps of this kind, searched with one potential, a second search with twice the tries found a path more than 0.1 eV lower, or one with no barrier, in 16, where barriers averaged 0.9 eV. Three slower ones hadn't ended, and neither search can find a mechanism that wasn't among its routes.", "On our structures, mostly of non-metals, VASP's single points repeated 133 of r²SCAN+rVV10's barriers to 0.008 eV on average (1% of their mean size), and 159 reaction energies to 0.012 eV (1%). A finer k-mesh moved such values by under 0.01 eV on average (under 1%), and by 0.17 eV at most.", "Energies are electronic ones, extrapolated to no smearing, with no zero-point, thermal or entropy terms and no spin–orbit coupling. They hold for this slab and coverage, and the slab's size wasn't varied for this case."], "doubts": ["Some of these results are doubtful; see the notes after them."], "reacting_bonds": {"site_and_mechanism": "with the molecule's W brought to a Ge atom bonded to three Ge, and its F to a Ge atom bonded to three Ge", "bonds_to_form": ["W73–Ge52", "F75–Ge53"], "bonds_to_break": ["W73–F75"]}, "outcome": "Two saddles were found on the path.", "values": [{"quantity": "barrier, for a part of the step", "definition": "The energy of saddle 2 less that of intermediate 2. It's the path's largest rise from a minimum to a later saddle.", "eV": {"r²SCAN+rVV10": 0.32, "HSE06-D3(BJ)": 0.18, "rev-vdW-DF2": 0.18, "RPBE": -0.24, "r²SCAN+rVV10 on a finer k-mesh": 0.32}, "agreement": "The slab's 3 methods with dispersion span 0.14 eV, or 44% of r²SCAN+rVV10's value. RPBE, without dispersion, has the opposite sign to r²SCAN+rVV10.", "zero_point_term_to_add_eV": {"r²SCAN+rVV10": 0.0}}, {"quantity": "saddle's energy from the gas, for a part of the step", "definition": "The energy of saddle 2 less that of the reactants apart. It's negative where the saddle lies below the gas's level. In RPBE, another of the path's saddles or minima gives a larger value, which is the one given.", "eV": {"r²SCAN+rVV10": -0.37, "HSE06-D3(BJ)": -0.41, "rev-vdW-DF2": -0.18, "RPBE": 0.69, "r²SCAN+rVV10 on a finer k-mesh": -0.37}, "agreement": "The slab's 3 methods with dispersion agree on the sign, and span 0.23 eV, or 62% of r²SCAN+rVV10's value. RPBE, without dispersion, has the opposite sign to r²SCAN+rVV10.", "zero_point_term_to_add_eV": {"r²SCAN+rVV10": 0.02}}, {"quantity": "reverse barrier, for a part of the step", "definition": "The energy of saddle 1 less that of intermediate 2. It's the largest such rise on the way back from the path's end. In HSE06-D3(BJ) and RPBE, another of the path's saddles or minima gives a larger value, which is the one given.", "eV": {"r²SCAN+rVV10": 0.26, "HSE06-D3(BJ)": 0.34, "rev-vdW-DF2": 0.19, "RPBE": 0.34, "r²SCAN+rVV10 on a finer k-mesh": 0.26}, "agreement": "The slab's 3 methods with dispersion span 0.15 eV, or 58% of r²SCAN+rVV10's value.", "zero_point_term_to_add_eV": {"r²SCAN+rVV10": -0.03}}, {"quantity": "largest rise", "definition": "Each method's own largest rise from one state to a later one, between the reactants and the products, among the states that it calculated. In r²SCAN+rVV10 it's from intermediate 2 to saddle 2.", "eV": {"r²SCAN+rVV10": 0.32, "HSE06-D3(BJ)": 0.18, "rev-vdW-DF2": 0.18, "RPBE": 0.77, "r²SCAN+rVV10 on a finer k-mesh": 0.32}, "agreement": "The slab's 3 methods with dispersion span 0.14 eV, or 44% of r²SCAN+rVV10's value.", "zero_point_term_to_add_eV": {"r²SCAN+rVV10": 0.0}}, {"quantity": "adsorption energy", "definition": "The energy of intermediate 2 less that of the reactants apart. It's negative where the gas binds, before it reacts. Only places near the reacting sites were searched.", "eV": {"r²SCAN+rVV10": -0.69, "HSE06-D3(BJ)": -0.59, "rev-vdW-DF2": -0.36, "RPBE": 0.77, "r²SCAN+rVV10 on a finer k-mesh": -0.69}, "agreement": "The slab's 3 methods with dispersion agree on the sign, and span 0.33 eV, or 48% of r²SCAN+rVV10's value. RPBE, without dispersion, has the opposite sign to r²SCAN+rVV10.", "zero_point_term_to_add_eV": {"r²SCAN+rVV10": 0.02}}, {"quantity": "reaction energy", "definition": "The energy of the path's end less that of the reactants apart. It's negative where the step releases energy. The product is the minimum in which this path ends, and may not be the lowest.", "eV": {"r²SCAN+rVV10": -0.6, "HSE06-D3(BJ)": -0.75, "rev-vdW-DF2": -0.33, "RPBE": 0.35, "r²SCAN+rVV10 on a finer k-mesh": -0.6}, "agreement": "The slab's 3 methods with dispersion agree on the sign, and span 0.42 eV, or 70% of r²SCAN+rVV10's value. RPBE, without dispersion, has the opposite sign to r²SCAN+rVV10.", "zero_point_term_to_add_eV": {"r²SCAN+rVV10": 0.01}}, {"quantity": "reaction energy to the lowest product found", "definition": "The same equation's energy, to the lowest product of a separate search over sites and conformers, which a learned potential proposed and DFT relaxed. No path to that product was calculated. This case's series take this value. Its route or site, before it relaxed: with the molecule's W brought to a Ge atom bonded to three Ge, and its F to a Ge atom bonded to three Ge, across the bond between those. In it Ge50 is bonded to Ge42, Ge47, Ge53 and W73; Ge53 is bonded to F74, Ge46, Ge45 and Ge50; W73 is bonded to F75, F78, F77, F76, F79 and Ge50; F74 is bonded to Ge53.", "eV": {"r²SCAN+rVV10": -0.79, "HSE06-D3(BJ)": -0.97, "rev-vdW-DF2": -0.48, "RPBE": 0.16, "r²SCAN+rVV10 on a finer k-mesh": -0.78}, "agreement": "The slab's 3 methods with dispersion agree on the sign, and span 0.49 eV, or 62% of r²SCAN+rVV10's value. RPBE, without dispersion, has the opposite sign to r²SCAN+rVV10."}], "notes": ["Where two minima follow each other on the path, the saddle between them wasn't located. They can differ in conformation or in bonding.", "No rate is given, since the barrier or the vibrations that were calculated don't support one."], "states": {"about": "All of these are r²SCAN+rVV10's, unless a key names another method. An atom's number is its place in the cell, and a bonded neighbour is any atom within about 1.3 times the sum of the covalent radii, which at a saddle can be a mere contact. Energies count from the surface before the step, with any arriving gas far away. An imaginary wavenumber is from DFT's curvature along a direction that the optimiser's model gave, so its size is a lower limit. Bader's charges are left out where their basins were doubtful, and on a slab with covalent bonds between like atoms, where their signs can mislead. Löwdin's are on another scale, and are too positive by the electrons that their orbitals miss, as their mean shows. Atoms' moments are Hirshfeld's. A slab's gap and edges are those of the whole thin slab at its k-points, surface states and underside included, so they aren't the material's own. Those points omit Γ, so they can overstate even the slab's gap, and serve only to compare states. Where a molecule has no bound empty level, its LUMO is a state of its box. The dipole is the whole cell's, and is positive where its positive end is on top.", "in_order": [{"state": "the surface before the step", "is": "a minimum", "bonded_neighbours_Å": {"Ge52": "Ge44 2.53, Ge45 2.53, Ge49 2.53", "Ge53": "Ge46 2.44, Ge45 2.44, Ge50 2.53"}, "loewdin_charges_e": {"Ge52": -0.09, "Ge53": 0.2, "mean of all atoms": 0.03}, "gap_eV": {"r²SCAN+rVV10": 0.42, "HSE06-D3(BJ)": 0.76}, "band_edges_from_the_vacuum_eV": {"r²SCAN+rVV10": {"highest_filled": -5.0, "lowest_empty": -4.58}, "HSE06-D3(BJ)": {"highest_filled": -5.1, "lowest_empty": -4.34}}, "dipole_e_Å": -0.15}, {"state": "the arriving gas", "is": "a molecule of WF₆", "lengths_Å": {"W73–F75": 1.84}, "bonded_neighbours_Å": {"W73": "F79 1.84, F78 1.84, F77 1.84, F74 1.84, F75 1.84, F76 1.84", "F75": "W73 1.84"}, "loewdin_charges_e": {"W73": 2.41, "F75": -0.36, "mean of all atoms": 0.04}, "homo_lumo_gap_eV": {"r²SCAN+rVV10": 5.94, "HSE06-D3(BJ)": 7.39}}, {"state": "the path's start", "is": "a minimum", "energy_eV": -0.47, "lengths_Å": {"W73–Ge52": 4.01, "F75–Ge53": 4.34, "W73–F75": 1.88}, "other_bonds_since_the_reactants": "Ge55–F76 formed"}, {"state": "saddle 1", "is": "a saddle", "energy_eV": -0.43, "lengths_Å": {"W73–Ge52": 3.53, "F75–Ge53": 4.25, "W73–F75": 1.88}, "angles_deg": {"F75–W73–Ge52": 61, "W73–F75–Ge53": 136}, "imaginary_wavenumber_per_cm": 38, "bonded_neighbours_Å": {"Ge52": "Ge44 2.47, Ge45 2.47, Ge49 2.50", "Ge53": "Ge46 2.43, Ge45 2.44, Ge50 2.53", "W73": "F79 1.84, F77 1.85, F74 1.85, F78 1.88, F75 1.88, F76 2.04", "F75": "W73 1.88"}, "loewdin_charges_e": {"Ge52": 0.01, "Ge53": 0.21, "W73": 2.21, "F75": -0.42, "mean of all atoms": 0.03}, "moments_muB": {"cell": 0.0, "W73": 0.49, "Ge52": -0.27}, "gap_eV": {"r²SCAN+rVV10": 0.29, "HSE06-D3(BJ)": 0.56}, "dipole_e_Å": -0.51, "other_bonds_since_the_reactants": "Ge55–F76 formed"}, {"state": "intermediate 1", "is": "a minimum", "energy_eV": -0.58, "lengths_Å": {"W73–Ge52": 2.91, "F75–Ge53": 4.1, "W73–F75": 1.88}, "other_bonds_since_the_reactants": "Ge55–F76 formed"}, {"state": "intermediate 2", "is": "a minimum", "energy_eV": -0.69, "lengths_Å": {"W73–Ge52": 2.74, "F75–Ge53": 4.02, "W73–F75": 1.87}, "bonded_neighbours_Å": {"Ge52": "Ge45 2.45, Ge44 2.47, Ge49 2.55, W73 2.74", "Ge53": "Ge46 2.43, Ge45 2.44, Ge50 2.52", "W73": "F77 1.85, F74 1.85, F79 1.86, F75 1.87, F78 1.92, F76 2.16, Ge52 2.74", "F75": "W73 1.87"}, "loewdin_charges_e": {"Ge52": 0.01, "Ge53": 0.22, "W73": 2.14, "F75": -0.4, "mean of all atoms": 0.03}, "gap_eV": {"r²SCAN+rVV10": 0.44, "HSE06-D3(BJ)": 0.78}, "dipole_e_Å": -0.49, "other_bonds_since_the_reactants": "Ge55–F76 formed"}, {"state": "saddle 2", "is": "a saddle", "energy_eV": -0.37, "lengths_Å": {"W73–Ge52": 2.78, "F75–Ge53": 2.34, "W73–F75": 1.98}, "angles_deg": {"F75–W73–Ge52": 76, "W73–F75–Ge53": 155}, "imaginary_wavenumber_per_cm": 26, "bonded_neighbours_Å": {"Ge52": "Ge45 2.44, Ge44 2.48, Ge49 2.50, W73 2.78", "Ge53": "F75 2.34, Ge45 2.43, Ge46 2.48, Ge50 2.56", "W73": "F77 1.86, F76 1.86, F74 1.87, F79 1.88, F78 1.88, F75 1.98, Ge52 2.78", "F75": "W73 1.98, Ge53 2.34"}, "loewdin_charges_e": {"Ge52": -0.01, "Ge53": 0.33, "W73": 2.23, "F75": -0.46, "mean of all atoms": 0.03}, "gap_eV": {"r²SCAN+rVV10": 0.55, "HSE06-D3(BJ)": 0.9}, "dipole_e_Å": -0.82}, {"state": "intermediate 3", "is": "a minimum", "energy_eV": -0.39, "lengths_Å": {"W73–Ge52": 2.74, "F75–Ge53": 1.97, "W73–F75": 2.19}}, {"state": "the path's end", "is": "a minimum", "energy_eV": -0.6, "lengths_Å": {"W73–Ge52": 2.6, "F75–Ge53": 1.77, "W73–F75": 4.8}, "bonded_neighbours_Å": {"Ge52": "Ge45 2.44, Ge44 2.49, Ge49 2.51, W73 2.60", "Ge53": "F75 1.77, Ge45 2.47, Ge46 2.47, Ge50 2.59", "W73": "F79 1.85, F77 1.85, F74 1.86, F76 1.87, F78 1.89, Ge52 2.60", "F75": "Ge53 1.77"}, "loewdin_charges_e": {"Ge52": -0.03, "Ge53": 0.56, "W73": 2.08, "F75": -0.49, "mean of all atoms": 0.03}, "gap_eV": {"r²SCAN+rVV10": 0.49, "HSE06-D3(BJ)": 0.82}, "dipole_e_Å": -0.58}]}, "structures": {"about": "Positions in Å of the reacting groups and the atoms that hold them, with the vacuum along +z. The slab is periodic in its plane, so two bonded atoms may be printed a cell apart. The minima and saddles are r²SCAN+rVV10's.", "the path's start": "Ge44 7.04 1.49 14.02; Ge45 9.83 4.27 14.03; Ge46 12.77 7.24 14.05; Ge49 6.22 5.10 14.77; Ge50 8.92 8.08 15.71; Ge52 7.91 3.39 15.31; Ge53 10.63 6.41 14.87; Ge55 12.00 10.63 15.03; W73 10.22 1.15 17.71; F74 9.57 -0.20 18.78; F75 10.90 2.37 16.45; F76 11.52 -0.17 16.96; F77 11.56 1.73 18.85; F78 9.01 0.57 16.39; F79 9.00 2.40 18.32", "saddle 1": "Ge44 7.05 1.49 14.01; Ge45 9.83 4.27 14.01; Ge46 12.77 7.26 14.07; Ge49 6.25 5.07 14.82; Ge50 8.92 8.08 15.69; Ge52 7.98 3.34 15.35; Ge53 10.63 6.41 14.85; Ge55 11.94 10.68 15.06; W73 9.95 1.37 17.51; F74 9.38 -0.01 18.61; F75 10.81 2.38 16.18; F76 11.31 0.00 16.86; F77 11.33 1.93 18.60; F78 8.92 0.50 16.19; F79 8.84 2.48 18.47", "saddle 2": "Ge44 7.12 1.50 14.09; Ge45 9.81 4.30 13.81; Ge46 12.76 7.19 14.15; Ge49 6.27 5.04 14.83; Ge50 8.88 8.02 15.73; Ge52 8.11 3.41 15.32; Ge53 10.60 6.28 14.96; Ge55 11.99 10.60 14.86; W73 9.36 3.42 17.80; F74 8.00 2.14 17.90; F75 10.16 4.95 16.84; F76 10.12 2.14 18.92; F77 10.02 4.51 19.15; F78 10.53 2.56 16.61; F79 7.87 4.54 18.04", "the path's end": "Ge44 7.01 1.43 13.92; Ge45 9.90 4.32 13.98; Ge46 12.69 7.19 14.08; Ge49 6.19 5.09 14.83; Ge50 8.90 8.05 15.75; Ge52 7.98 3.36 15.14; Ge53 10.71 6.27 15.25; Ge55 12.00 10.58 14.85; W73 8.33 1.85 17.23; F74 6.48 1.92 17.39; F75 11.24 5.64 16.81; F76 7.94 0.05 16.89; F77 9.60 1.41 18.51; F78 9.81 1.56 16.10; F79 8.23 3.39 18.25"}, "notes_on_the_results": {"doubts": ["Off the path, the search met a minimum at -0.72 eV in r²SCAN+rVV10, in which bonds have already changed (Ge50–W73 and Ge53–F74 formed, and W73–F74 lengthened by over a fifth). So there may be an easier way, and no value counts from it.", "W73–F75 parted between intermediate 3 and the path's end, where no saddle was located, so the saddles given are those of other parts of the step."]}, "run_times": ["search for the step's paths with the learned potential PET-MAD and D3(BJ) (79 atoms): 5,479 s on 16 vCPUs (AMD EPYC).", "first guesses at the step's saddles with the learned potential PET-MAD and D3(BJ) (79 atoms): 189 s on 16 vCPUs (Intel Xeon).", "searches for saddles and their ends with a learned potential, and not DFT, 3 runs (79 atoms): 23 to 371 s each on one shared H100.", "relaxations with a learned potential, and not DFT, 2 runs (79 atoms): 27 to 38 s each on one shared H100.", "checks of the proposed structures with the learned potential PET-MAD and D3(BJ), 2 runs (79 atoms): 21 to 315 s each on 8 vCPUs (AMD EPYC).", "r²SCAN+rVV10 relaxation in our DFT code, with the learned potential PET-MAD choosing the steps, 11 runs (72 to 79 atoms): 72 to 1,414 s each on 16 vCPUs (AMD EPYC, Intel Xeon).", "r²SCAN+rVV10 single point in our DFT code, with a search for lower electronic states, 25 runs (72 to 79 atoms): 261 to 1,624 s each on 16 vCPUs (AMD EPYC, AMD EPYC 9755, Intel Xeon, Intel Xeon 6975P-C).", "r²SCAN+rVV10 relaxation of a molecule in our DFT code, with the learned potential PET-MAD choosing the steps (7 atoms): 19 s on 8 vCPUs (AMD EPYC).", "r²SCAN+rVV10 single point of a molecule in our DFT code, with a search for lower electronic states, 2 runs (7 atoms): 31 to 48 s each on 8 vCPUs (AMD EPYC, Intel Xeon).", "r²SCAN+rVV10 search for saddles and their ends in our DFT code, with the learned potential PET-MAD choosing the steps, 2 runs (79 atoms): 6,660 to 39,999 s each on 16 vCPUs (AMD EPYC, Intel Xeon).", "search for the lowest product with the learned potential PET-MAD and D3(BJ) (79 atoms): 189 s on 16 vCPUs (Intel Xeon).", "rev-vdW-DF2 single point in our DFT code, with a search for lower electronic states, 3 runs (72 to 79 atoms): 230 to 663 s each on 16 vCPUs (Intel Xeon).", "RPBE single point in our DFT code, with a search for lower electronic states, 3 runs (72 to 79 atoms): 132 to 479 s each on 16 vCPUs (AMD EPYC, Intel Xeon, Intel Xeon 6975P-C).", "HSE06-D3(BJ) single point in our DFT code, with a search for lower electronic states, 3 runs (72 to 79 atoms): 25 to 30 s each on one H100.", "r²SCAN+rVV10 single point in our DFT code, with a search for lower electronic states, 3 runs (72 to 79 atoms): 358 to 550 s each on 32 vCPUs (AMD EPYC, Intel Xeon).", "rev-vdW-DF2 single point of a molecule in our DFT code, with a search for lower electronic states (7 atoms): 14 s on 8 vCPUs (AMD EPYC).", "RPBE single point of a molecule in our DFT code, with a search for lower electronic states (7 atoms): 11 s on 8 vCPUs (AMD EPYC).", "HSE06-D3(BJ) single point of a molecule in our DFT code, with a search for lower electronic states (7 atoms): 12 s on one H200.", "rev-vdW-DF2 single points on 4 structures in our DFT code, with a search for lower electronic states (79 atoms): 675 s on 16 vCPUs (AMD EPYC).", "RPBE single points on 4 structures in our DFT code, with a search for lower electronic states (79 atoms): 1,869 s on 16 vCPUs (Intel Xeon).", "HSE06-D3(BJ) single points on 4 structures in our DFT code, with a search for lower electronic states (79 atoms): 114 s on one H100.", "r²SCAN+rVV10 single points on 4 structures in our DFT code, with a search for lower electronic states (79 atoms): 2,337 s on 32 vCPUs (Intel Xeon).", "r²SCAN+rVV10 force constants by finite differences in our DFT code, 6 runs (72 to 79 atoms): 544 to 16,766 s each on 16 vCPUs (AMD EPYC, Intel Xeon).", "r²SCAN+rVV10 force constants by finite differences in our DFT code (7 atoms): 131 s on 8 vCPUs (AMD EPYC)."]}